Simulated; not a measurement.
{"series": "added O (1/4 for each (1×1) cell), on bare (100) faces of the class: group IV", "what_changes": "the material, and with it the slab's cell and thickness", "about": "These values are gathered from the members' own records, and the series may have further members that aren't given here. A pair of members is compared in the methods that have both. The methods disagree on it if two put it in opposite orders, each by more than any stated margin, and it's otherwise too close to tell if one is within that margin. Signs are counted likewise. A percentage is null where the mean size is within the margin. Agreement between methods doesn't show that they're right.", "quantities": [{"quantity": "the mean energy of 1/2 O₂(g) → O(surface), in eV", "methods_and_checks": ["r²SCAN+rVV10, on the lowest structures that a search on learned potentials and DFT's relaxations found. A mean or a change counts from the starting surface. RPBE, rev-vdW-DF2 and HSE06 are single points on the r²SCAN+rVV10 structures and lattice, and of those only rev-vdW-DF2 has dispersion. The cell keeps the untreated lattice, so a modified layer can be strained. Energies have no zero-point, thermal or spin–orbit terms, and none is a barrier. Against measurements, r²SCAN+rVV10 overbound atoms on metals by a mean 12% of their bonds (28% for halogens), where RPBE erred by 5%, and its shifts of levels were off by 38%. Both missed our marks. No binding energy was checked on a semiconductor."], "members": [{"member": "bare Ge(100), with buckled dimers (p(2×2)), at 1.6 per nm²", "note": "Back bonds broken in the cell: 2. Added atoms that lie beneath a neighbour: 1.", "r²SCAN+rVV10": -2.58, "RPBE": -2.02, "rev-vdW-DF2": -2.44, "HSE06": -2.36}, {"member": "bare Si₀.₅Ge₀.₅(100), with buckled dimers (p(2×2)), at 1.6 per nm²", "note": "Back bonds broken in the cell: 2. Added atoms that lie beneath a neighbour: 1.", "r²SCAN+rVV10": -3.89, "RPBE": -3.18, "rev-vdW-DF2": -3.7, "HSE06": -3.69}, {"member": "bare diamond(100), with symmetric dimers (2×1), at 4.0 per nm²", "note": "Back bonds broken in the cell: 3. Added atoms that lie beneath a neighbour: 0. Atoms other than H, N, O, S and halogens that lie over 1.2 Å from the starting places that they best match: 1 C (up to 4.0 Å; 1 lifted by over 1.5 Å, and at most 1.6). New bonds among the surface's own atoms: 1 C–C. Its own record lists a doubt.", "r²SCAN+rVV10": -2.91, "RPBE": -2.56, "rev-vdW-DF2": -2.86, "HSE06": -2.83}], "agreement": {"margin": 0.03, "all methods": {"on_each_member's_sign": {"agree": 3, "disagree": 0}, "on_each_pair's_order": {"agree": 3, "disagree": 0}}, "RPBE against r²SCAN+rVV10": {"on_each_member's_sign": {"agree": 3, "disagree": 0}, "on_each_pair's_order": {"agree": 3, "disagree": 0}, "mean_difference": 0.54, "mean_absolute_difference_as_percent_of_the_mean_size": 17.3, "mean_absolute_difference_in_changes_between_members_as_percent_of_their_mean_size": 27.5}, "rev-vdW-DF2 against r²SCAN+rVV10": {"on_each_member's_sign": {"agree": 3, "disagree": 0}, "on_each_pair's_order": {"agree": 3, "disagree": 0}, "mean_difference": 0.127, "mean_absolute_difference_as_percent_of_the_mean_size": 4.1, "mean_absolute_difference_in_changes_between_members_as_percent_of_their_mean_size": 10.7}, "HSE06 against r²SCAN+rVV10": {"on_each_member's_sign": {"agree": 3, "disagree": 0}, "on_each_pair's_order": {"agree": 3, "disagree": 0}, "mean_difference": 0.167, "mean_absolute_difference_as_percent_of_the_mean_size": 5.3, "mean_absolute_difference_in_changes_between_members_as_percent_of_their_mean_size": 10.7}}}, {"quantity": "the rise of the vacuum level over the slab's inside, in eV", "methods_and_checks": ["r²SCAN+rVV10, on the lowest structures that a search on learned potentials and DFT's relaxations found. A mean or a change counts from the starting surface. RPBE, rev-vdW-DF2 and HSE06 are single points on the r²SCAN+rVV10 structures and lattice, and of those only rev-vdW-DF2 has dispersion. The cell keeps the untreated lattice, so a modified layer can be strained. Energies have no zero-point, thermal or spin–orbit terms, and none is a barrier. Against measurements, r²SCAN+rVV10 overbound atoms on metals by a mean 12% of their bonds (28% for halogens), where RPBE erred by 5%, and its shifts of levels were off by 38%. Both missed our marks. No binding energy was checked on a semiconductor. A rebuilt layer's shift of levels depends on the structure that its search ended in, which all the methods share. In 76 such layers a second search moved it by a mean 22% (0.24 eV) in r²SCAN+rVV10, and by up to 2 eV, with a change of sign. It moved 78 plain overlayers' shifts by a mean 4%, and seven of those by 0.05 to 0.5 eV."], "members": [{"member": "bare Ge(100), with buckled dimers (p(2×2)), at 1.6 per nm²", "r²SCAN+rVV10": 0.22, "RPBE": 0.21, "rev-vdW-DF2": 0.21, "HSE06": 0.24}, {"member": "bare Si₀.₅Ge₀.₅(100), with buckled dimers (p(2×2)), at 1.6 per nm²", "r²SCAN+rVV10": 0.17, "RPBE": 0.16, "rev-vdW-DF2": 0.16, "HSE06": 0.19}, {"member": "bare diamond(100), with symmetric dimers (2×1), at 4.0 per nm²", "note": "Its own record lists a doubt.", "r²SCAN+rVV10": 1.03, "RPBE": 0.95, "rev-vdW-DF2": 0.94, "HSE06": 1.06}], "agreement": {"margin": 0.03, "all methods": {"on_each_member's_sign": {"agree": 3, "disagree": 0}, "on_each_pair's_order": {"agree": 3, "disagree": 0}}, "RPBE against r²SCAN+rVV10": {"on_each_member's_sign": {"agree": 3, "disagree": 0}, "on_each_pair's_order": {"agree": 3, "disagree": 0}, "mean_difference": -0.0333, "mean_absolute_difference_as_percent_of_the_mean_size": 7.0, "mean_absolute_difference_in_changes_between_members_as_percent_of_their_mean_size": 8.1}, "rev-vdW-DF2 against r²SCAN+rVV10": {"on_each_member's_sign": {"agree": 3, "disagree": 0}, "on_each_pair's_order": {"agree": 3, "disagree": 0}, "mean_difference": -0.0367, "mean_absolute_difference_as_percent_of_the_mean_size": 7.7, "mean_absolute_difference_in_changes_between_members_as_percent_of_their_mean_size": 9.3}, "HSE06 against r²SCAN+rVV10": {"on_each_member's_sign": {"agree": 3, "disagree": 0}, "on_each_pair's_order": {"agree": 3, "disagree": 0}, "mean_difference": 0.0233, "mean_absolute_difference_as_percent_of_the_mean_size": 4.9, "mean_absolute_difference_in_changes_between_members_as_percent_of_their_mean_size": 1.2}}}]}